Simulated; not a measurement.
{"material": "Fm-3m Rh₂P(100) on Fm-3m NbN(100)", "family": "joints between two conductors", "design": {"substrate": "NbN", "film": "Rh2P", "fit": 1}, "method": "One abrupt interface between two stoichiometric slabs in vacuum, at 0 K, with the film strained to the substrate. Indices are on the axes of each space group's standard setting. Each crystal was relaxed beforehand in r²SCAN+rVV10 in VASP. The learned potential PET-MAD ranked its faces and endings, and with D3 chose the arrangement, and but for magnetic metals and some other magnets set the film's thinning and inner displacements and each slab's far face, which DFT holds as they are. r²SCAN+rVV10 in our DFT code (PAW, 480 eV, dipole correction) relaxed up to 6 Å on each side of the interface, and the same atoms of each slab alone, for up to three pairs of endings. The values are those of the pair with the highest work of separation less the cost of its two cuts, which is the potential's less what the bare slabs gain in DFT.", "check_against_measurements": {"summary": "The works were compared with published values for 30 pairs. The 6 pairs of solid elements, whose values rest on estimated surface energies, were 0.27 J/m² off (root mean square), but the 24 of a metal on a carbide, nitride or boride, mostly measured as liquid drops and then raised by 28% (the median by which the solid metals' calculated surface energies exceed their liquids' measured surface tensions), were 1.3 J/m² too high on average, and their differences hardly beat predicting none (1.15 against 1.26 J/m²). The work functions of 41 faces, nearly all of elements, were 0.31 eV off, and 0.11 eV too low on average. Works between other compounds, and the distance, are unchecked. About a fifth of the library was added after this comparison: most of its magnets, ordered alloys and semimetals, every crystal of over 24 atoms, and those with Pr, Nd or a noble gas.", "properties": {"work of separation": {"bar": "missed, with an error in a change of 1.18 J/m², against a bar of 0.45 and 1.44 for predicting no change", "least_change_taken_as_resolved": "1.45 J/m²"}, "contact potential": {"bar": "missed, with an error in a change of 0.41 eV, against a bar of 0.30 and 0.82 for predicting no change", "least_change_taken_as_resolved": "0.45 eV"}}}, "warnings": ["Nothing tests how far the two crystals would react in time, or whether this interface could be grown. Other faces, endings or oxygen contents can give very different values."], "substrate": {"formula": "NbN", "space_group": "Fm-3m", "lattice_lengths_A": [4.404, 4.404, 4.404], "face": "(100)", "cells_in_the_ending": 1, "outer_planes_before_relaxing": "NbN, NbN at 2.2 Å", "on_the_relaxed_bare_face": "each element's outermost atom lies at a depth of 0.0 Å for N and 0.4 Å for Nb", "bare_work_function_eV": 3.26}, "film": {"formula": "Rh2P", "space_group": "Fm-3m", "lattice_lengths_A": [5.498, 5.498, 5.498], "face": "(100)", "cells_in_the_ending": 1, "outer_planes_before_relaxing": "Rh₂, P at 1.4 Å, Rh₂ at 2.7 Å", "on_the_relaxed_bare_face": "each element's outermost atom lies at a depth of 0.0 Å for Rh and 1.2 Å for P", "note": "The lattice lengths are the unstrained crystal's, and the bare levels the strained film's.", "bare_work_function_eV": 4.56}, "fit": "5 cells of Rh₂P(100) on 8 of NbN(100), with [031] along [001], in 77.6 Å² and 171 atoms; the film is strained by +1.3% and +1.3% in the plane and −0.3% along its normal", "values": {"work_of_separation_J_per_m2": 3.44, "shortest_distance_across_A": 2.23, "contact_potential_eV": 1.29}, "standard_errors": {}, "definitions": {"work_of_separation_J_per_m2": "The energy to part the interface into two relaxed slabs, with the film still strained.", "shortest_distance_across_A": "The shortest distance between an atom of the substrate and one of the film.", "contact_potential_eV": "The film's work function less the substrate's, on the bare faces that join."}, "search": ["the learned potential PET-MAD, with D3's dispersion, relaxed 32 placings of 2 pairs of endings, and has a work of separation of 3.41 J/m² for this one", "NbN ends, before relaxing and in one cell of its face, in NbN, NbN at 2.2 Å", "Rh₂P ends, before relaxing and in one cell of its face, in Rh₂, P at 1.4 Å, Rh₂ at 2.7 Å"], "other_endings": [], "bonding": "shortest distance across 2.23 Å (Rh–N, the film's atom first); contacts within 1.17 times their covalent radii and 0.7 Å of both atoms' shortest: Rh–N 5.2 per nm² at 2.23–2.27 Å, Rh–Nb 23.2 per nm² at 2.41–3.04 Å", "structure": {"cell_A": [[6.229, 6.229, 0.0], [-6.229, 6.229, 0.0], [0.0, 0.0, 40.32]], "symbols": "Nb N Nb N Nb N Nb N Nb N Nb N Nb N Nb N Nb N Nb N Nb N Nb N Nb N Nb N Nb N Nb N Nb N Nb N Nb N Nb N Nb N Nb N Nb N Nb N Nb N Nb N Nb N Nb N Nb N Nb N Nb N Nb N Nb N Nb N Nb N Nb N Nb N Nb N Nb N Nb N Nb N Nb N Nb N Nb N Nb N Nb N Nb N Nb N P Rh Rh P Rh Rh P Rh Rh P Rh Rh P Rh Rh P Rh Rh P Rh Rh P Rh Rh P Rh Rh P Rh Rh P Rh Rh P Rh Rh P Rh Rh P Rh Rh P Rh Rh P Rh Rh P Rh Rh P Rh Rh P Rh Rh P Rh Rh P Rh Rh P Rh Rh P Rh Rh P Rh Rh P Rh Rh", "substrate_atoms": 96, "positions_from_the_learned_potential_A": [[-1.55, 4.67, 7.66], [-3.11, 3.12, 7.38], [-3.11, 3.12, 9.58], [-1.56, 4.67, 9.77], [-1.56, 4.67, 11.93], [-3.11, 3.11, 11.93], [3.0, 9.27, 14.17], [-1.67, 4.59, 14.07], [-1.48, 4.77, 16.24], [-3.04, 3.18, 16.4], [3.13, 9.29, 18.66], [-1.51, 4.73, 18.53], [-1.55, 7.79, 7.66], [-3.11, 6.23, 7.38], [-3.11, 6.23, 9.58], [-1.56, 7.79, 9.77], [-1.56, 7.79, 11.93], [-3.11, 6.23, 11.93], [-3.02, 6.36, 14.19], [-1.45, 7.93, 14.08], [-1.63, 7.72, 16.24], [-3.17, 6.17, 16.45], [-3.19, 6.09, 18.71], [-1.61, 7.79, 18.54], [-4.67, 7.79, 7.66], [-6.22, 6.23, 7.38], [0.0, 0.0, 9.58], [1.56, 1.56, 9.77], [-4.67, 7.79, 11.93], [-6.23, 6.23, 11.93], [6.12, 6.15, 14.19], [1.44, 1.47, 14.02], [-4.59, 7.85, 16.19], [0.06, 0.08, 16.45], [0.08, 0.16, 18.71], [1.59, 1.6, 18.3], [1.56, 4.67, 7.66], [0.01, 3.12, 7.38], [0.0, 3.12, 9.58], [1.56, 4.67, 9.77], [1.56, 4.67, 11.93], [0.0, 3.11, 11.93], [0.1, 3.24, 14.17], [1.66, 4.82, 14.03], [1.48, 4.65, 16.22], [-0.06, 3.06, 16.4], [-0.01, 3.19, 18.66], [1.5, 4.65, 18.34], [1.56, 7.79, 7.66], [0.01, 6.23, 7.38], [0.0, 6.23, 9.58], [1.56, 7.79, 9.77], [1.56, 7.79, 11.93], [0.0, 6.23, 11.93], [-0.1, 6.16, 14.21], [1.44, 7.7, 14.02], [1.64, 7.83, 16.22], [0.05, 6.32, 16.49], [0.04, 6.44, 18.82], [1.62, 7.83, 18.33], [-4.67, 4.67, 7.66], [0.01, 9.34, 7.38], [0.0, 9.34, 9.58], [-4.67, 4.67, 9.77], [1.56, 10.9, 11.93], [0.0, 9.34, 11.93], [0.1, 9.47, 14.17], [-4.56, 4.82, 14.02], [1.48, 10.85, 16.19], [-0.06, 9.28, 16.41], [0.08, 9.47, 18.66], [1.54, 10.88, 18.3], [-1.55, 10.9, 7.66], [-3.11, 9.34, 7.38], [3.12, 3.12, 9.58], [4.67, 4.67, 9.77], [-1.56, 10.9, 11.93], [-3.11, 9.34, 11.93], [3.0, 3.05, 14.17], [4.55, 4.59, 14.08], [4.75, 4.76, 16.24], [3.18, 3.2, 16.41], [-3.19, 9.24, 18.66], [-1.5, 10.93, 18.54], [-1.55, 1.56, 7.66], [3.12, 6.23, 7.38], [3.12, 6.23, 9.58], [-1.56, 1.56, 9.77], [-1.56, 1.56, 11.93], [3.11, 6.23, 11.93], [3.2, 6.36, 14.2], [-1.45, 1.69, 14.08], [4.6, 7.71, 16.24], [3.08, 6.16, 16.49], [3.07, 6.04, 18.82], [4.64, 7.75, 18.53], [0.94, 4.37, 32.94], [1.56, 6.24, 31.77], [2.81, 3.75, 31.77], [-0.31, 6.86, 30.38], [-0.93, 4.99, 29.03], [1.56, 6.24, 29.03], [0.94, 4.37, 27.68], [1.56, 6.24, 26.31], [-0.93, 4.99, 26.31], [-0.31, 6.86, 24.95], [-0.93, 5.0, 23.52], [0.3, 2.49, 23.62], [0.93, 4.37, 22.24], [1.56, 6.24, 20.95], [-0.95, 4.88, 20.72], [-1.55, 9.35, 32.94], [-0.93, 11.22, 31.77], [0.32, 8.73, 31.77], [3.43, 5.62, 30.38], [2.81, 3.74, 29.03], [-0.93, 11.22, 29.03], [-1.55, 9.35, 27.68], [-0.93, 11.22, 26.31], [2.81, 3.74, 26.31], [3.43, 5.61, 24.95], [2.79, 3.74, 23.63], [-2.17, 7.49, 23.52], [-1.55, 9.35, 22.25], [-0.98, 11.26, 20.69], [2.88, 3.83, 20.94], [-0.31, 0.63, 32.94], [0.32, 2.5, 31.77], [-4.67, 6.24, 31.77], [-1.55, 3.12, 30.38], [4.05, 7.48, 29.03], [0.31, 2.5, 29.03], [-0.31, 0.63, 27.68], [0.32, 2.5, 26.31], [4.05, 7.48, 26.31], [-1.55, 3.12, 24.94], [4.05, 7.48, 23.52], [-0.93, 11.22, 23.52], [-0.33, 0.61, 22.18], [0.48, 2.47, 20.93], [4.07, 7.6, 20.73], [-2.8, 5.62, 32.94], [-2.18, 7.49, 31.77], [-0.93, 4.99, 31.77], [-4.05, 8.11, 30.38], [-4.67, 6.24, 29.03], [-2.18, 7.48, 29.03], [-2.8, 5.61, 27.68], [-2.18, 7.48, 26.31], [-4.67, 6.24, 26.31], [-4.05, 8.1, 24.95], [-4.67, 6.24, 23.61], [-3.4, 3.75, 23.62], [-2.78, 5.64, 22.18], [-2.13, 7.45, 20.69], [-4.67, 6.24, 20.94], [2.18, 8.11, 32.94], [-3.42, 3.75, 31.77], [4.05, 7.49, 31.77], [0.94, 10.6, 30.38], [0.32, 8.73, 29.03], [-3.42, 3.74, 29.03], [2.18, 8.1, 27.68], [-3.42, 3.74, 26.31], [0.32, 8.73, 26.31], [0.95, 10.61, 24.95], [0.34, 8.74, 23.63], [1.56, 6.24, 23.63], [2.2, 8.11, 22.24], [-3.58, 3.78, 20.93], [0.24, 8.65, 20.94]], "relaxed_positions_A": [[-1.55, 4.67, 7.66], [-3.11, 3.12, 7.38], [-3.11, 3.12, 9.58], [-1.56, 4.67, 9.77], [-1.56, 4.67, 11.93], [-3.11, 3.11, 11.93], [3.11, 9.16, 14.13], [-1.72, 4.66, 14.06], [-1.47, 4.75, 16.2], [-3.1, 3.14, 16.36], [3.1, 9.28, 18.62], [-1.52, 4.72, 18.52], [-1.55, 7.79, 7.66], [-3.11, 6.23, 7.38], [-3.11, 6.23, 9.58], [-1.56, 7.79, 9.77], [-1.56, 7.79, 11.93], [-3.11, 6.23, 11.93], [-3.11, 6.39, 14.16], [-1.39, 7.81, 14.06], [-1.63, 7.73, 16.21], [-3.11, 6.18, 16.43], [-3.17, 6.09, 18.69], [-1.61, 7.78, 18.52], [-4.67, 7.79, 7.66], [-6.22, 6.23, 7.38], [0.0, 0.0, 9.58], [1.56, 1.56, 9.77], [-4.67, 7.79, 11.93], [-6.23, 6.23, 11.93], [6.23, 6.06, 14.15], [1.38, 1.54, 14.0], [-4.61, 7.76, 16.16], [-0.0, 0.05, 16.42], [0.06, 0.14, 18.69], [1.59, 1.55, 18.26], [1.56, 4.67, 7.66], [0.01, 3.12, 7.38], [0.0, 3.12, 9.58], [1.56, 4.67, 9.77], [1.56, 4.67, 11.93], [0.0, 3.11, 11.93], [0.02, 3.28, 14.13], [1.72, 4.69, 14.02], [1.49, 4.72, 16.2], [-0.02, 3.08, 16.37], [0.01, 3.17, 18.63], [1.48, 4.68, 18.3], [1.56, 7.79, 7.66], [0.01, 6.23, 7.38], [0.0, 6.23, 9.58], [1.56, 7.79, 9.77], [1.56, 7.79, 11.93], [0.0, 6.23, 11.93], [-0.0, 6.09, 14.19], [1.38, 7.79, 14.02], [1.62, 7.74, 16.2], [-0.0, 6.3, 16.49], [0.03, 6.4, 18.82], [1.63, 7.78, 18.3], [-4.67, 4.67, 7.66], [0.01, 9.34, 7.38], [0.0, 9.34, 9.58], [-4.67, 4.67, 9.77], [1.56, 10.9, 11.93], [0.0, 9.34, 11.93], [0.01, 9.53, 14.14], [-4.48, 4.67, 14.0], [1.49, 10.93, 16.16], [-0.01, 9.32, 16.38], [0.12, 9.44, 18.67], [1.52, 10.91, 18.26], [-1.55, 10.9, 7.66], [-3.11, 9.34, 7.38], [3.12, 3.12, 9.58], [4.67, 4.67, 9.77], [-1.56, 10.9, 11.93], [-3.11, 9.34, 11.93], [3.09, 2.95, 14.15], [4.49, 4.66, 14.06], [4.74, 4.72, 16.21], [3.13, 3.15, 16.39], [-3.23, 9.25, 18.67], [-1.5, 10.91, 18.52], [-1.55, 1.56, 7.66], [3.12, 6.23, 7.38], [3.12, 6.23, 9.58], [-1.56, 1.56, 9.77], [-1.56, 1.56, 11.93], [3.11, 6.23, 11.93], [3.11, 6.39, 14.18], [-1.38, 1.55, 14.06], [4.58, 7.72, 16.2], [3.11, 6.16, 16.49], [3.08, 6.06, 18.82], [4.64, 7.74, 18.52], [0.93, 4.37, 32.91], [1.56, 6.24, 31.74], [2.8, 3.74, 31.74], [-0.31, 6.86, 30.35], [-0.93, 4.99, 29.01], [1.56, 6.23, 29.01], [0.93, 4.36, 27.65], [1.56, 6.23, 26.28], [-0.93, 4.99, 26.28], [-0.32, 6.86, 24.93], [-0.93, 5.0, 23.5], [0.28, 2.48, 23.59], [0.92, 4.37, 22.23], [1.56, 6.23, 20.93], [-0.95, 4.87, 20.71], [-1.56, 9.35, 32.91], [-0.93, 11.22, 31.74], [0.31, 8.73, 31.74], [3.43, 5.61, 30.35], [2.8, 3.74, 29.01], [-0.94, 11.21, 29.01], [-1.56, 9.35, 27.65], [-0.93, 11.22, 26.28], [2.8, 3.74, 26.28], [3.43, 5.61, 24.93], [2.77, 3.72, 23.6], [-2.17, 7.48, 23.48], [-1.56, 9.35, 22.25], [-0.95, 11.24, 20.66], [2.91, 3.87, 20.93], [-0.31, 0.63, 32.91], [0.31, 2.5, 31.74], [-4.67, 6.24, 31.74], [-1.56, 3.12, 30.35], [4.05, 7.48, 29.01], [0.31, 2.49, 29.01], [-0.31, 0.63, 27.65], [0.31, 2.5, 26.28], [4.05, 7.48, 26.28], [-1.56, 3.12, 24.93], [4.05, 7.46, 23.5], [-0.95, 11.21, 23.48], [-0.34, 0.62, 22.17], [0.53, 2.48, 20.9], [4.06, 7.59, 20.71], [-2.8, 5.61, 32.91], [-2.18, 7.48, 31.74], [-0.93, 4.99, 31.74], [-4.05, 8.1, 30.35], [-4.67, 6.23, 29.01], [-2.18, 7.48, 29.01], [-2.8, 5.61, 27.65], [-2.18, 7.48, 26.28], [-4.67, 6.23, 26.28], [-4.06, 8.09, 24.93], [-4.67, 6.23, 23.57], [-3.39, 3.75, 23.59], [-2.78, 5.61, 22.16], [-2.16, 7.45, 20.66], [-4.67, 6.23, 20.91], [2.18, 8.11, 32.91], [-3.43, 3.74, 31.74], [4.05, 7.48, 31.74], [0.93, 10.6, 30.35], [0.31, 8.72, 29.01], [-3.43, 3.74, 29.01], [2.18, 8.1, 27.65], [-3.43, 3.74, 26.28], [0.31, 8.72, 26.28], [0.94, 10.61, 24.93], [0.34, 8.75, 23.6], [1.56, 6.23, 23.6], [2.2, 8.09, 22.23], [-3.64, 3.75, 20.9], [0.21, 8.59, 20.93]], "largest_force_eV_per_A": 0.058}, "run_times": ["structure search with the learned potential PET-MAD and D3 (171 atoms): 510 s on 16 vCPUs (AMD EPYC).", "r²SCAN+rVV10 relaxation of a slab in our DFT code, 3 runs (75 to 171 atoms): 131 to 1,028 s each on 16 vCPUs (AMD EPYC, Intel Xeon).", "r²SCAN+rVV10 single point of a slab in our DFT code (171 atoms): 149 s on 60 vCPUs (AMD EPYC).", "r²SCAN+rVV10 single point of a slab in our DFT code, 2 runs (75 to 96 atoms): 37 to 98 s each on 16 vCPUs (AMD EPYC, Intel Xeon)."]}